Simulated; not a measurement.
{"formula": "Ba2SiO4", "space_group": "Pnma", "property": "lattice thermal conductivity", "of": {"temperature_K": 300}, "method": {"name": "the phonons' Boltzmann equation with three-phonon, four-phonon and isotope scattering, and wave-like tunnelling between branches, on forces from r²SCAN", "program": "The DFT code, phono3py 4.13 and FourPhonon 1.3, with our own scripts for the force constants", "known_error": "In our test of r²SCAN near 300 K on 7 crystals with such strongly damped phonons, it was typically a factor of 1.4 from the measured value, and mostly too low."}, "notes": ["The crystal is taken as perfectly ordered, and any mixing of its elements on one kind of site, as in a solid solution, would usually lower the conductivity, and greatly if their masses differ widely.", "The conductivity is a mean over directions, for the perfect lattice as it is at 0 K, whether or not that survives to this temperature.", "The force constants were fitted to the forces in 50 randomly displaced supercells, with Born charges found by perturbation theory with r²SCAN.", "The strongest bonds set the cubic forces' share, which says little of a loosely held atom.", "The carriers' medians are weighted by the heat that each mode carries, and that of the free path needn't be the product of the other two. These medians follow whichever modes still carry the heat, so more scattering can raise them.", "Branches are counted from the lowest at each wavevector.", "The phonons' mesh has 175 wavevectors, and a listed mode's share of the heat is that of all its equivalent wavevectors together. The modes nearest Γ also stand for the longer waves that the mesh misses, so their shares, and those of the lowest frequencies, depend on the mesh. The four-phonon rates are sampled at random, so the lifetime and share of a mode that is scattered mostly that way can be far off.", "Tunnelling between branches is in the conductivity, and is left out of the shares of the heat and of the medians.", "The grains' walls are taken to scatter every phonon. The values by axis within one grain have the bulk crystal's tunnelling.", "An element's sites are numbered in the order in which the structure lists them.", "Wavevectors q are in the reciprocal axes of the conventional cell.", "The remaining notes are on the crystal's structure and ground state.", "The gap in r²SCAN is typically 20 to 30% too narrow, by our tests."], "caution": "Some of these results are doubtful; see the notes after them.", "structure": {"cell": {"a": 7.521, "b": 5.802, "c": 10.257}, "sites": [["Ba", "4c", 0.0086, 0.25, 0.1943], ["Ba", "4c", 0.339, 0.25, 0.9155], ["Si", "4c", 0.272, 0.25, 0.5794], ["O", "4c", 0.1941, 0.25, 0.4291], ["O", "4c", 0.4885, 0.25, 0.584], ["O", "8d", 0.1928, 0.0189, 0.6498]], "relaxed_in": "r²SCAN", "starting_structure": "a guess, made by putting other elements into another crystal's structure, and relaxing or resizing it with learned potentials"}, "values": {"conductivity_W_per_m_K": 1.1, "conductivity_by_axis_W_per_m_K": {"a": 1.3, "b": 1.1, "c": 0.97}, "isotopically_pure_conductivity_W_per_m_K": 1.1, "conductivity_in_100_nm_grains_W_per_m_K": 0.99, "conductivity_by_axis_within_one_100_nm_grain_W_per_m_K": {"a": 1.1, "b": 1.1, "c": 0.81}, "frequency_below_which_heat_is_carried_in_100_nm_grains_cm-1": {"50%": 54, "90%": 255}, "percent_of_heat_by_the_lowest_three_branches_in_100_nm_grains": 49, "lattice_thermal_diffusivity_mm2_per_s": 0.57, "isochoric_heat_capacity_MJ_per_m3_K": 1.99, "heat_carriers": {"median_free_path_nm": 8.8, "median_speed_km_per_s": 2.2, "median_lifetime_ps": 3.4, "percent_of_heat_capacity_that_carries_half_the_heat": 0.71}, "frequency_below_which_heat_is_carried_cm-1": {"50%": 47, "90%": 241}, "percent_of_heat_by_frequency_cm-1": {"0 to 50": 54, "50 to 100": 18, "100 to 150": 9, "150 to 200": 4, "200 to 250": 5, "250 to 300": 2, "300 to 350": 0, "350 to 400": 2, "over 400": 5}, "percent_of_heat_by_branch": {"1": 13, "2": 32, "3": 12, "4": 3, "5": 4, "6": 1, "7 to 84": 35}, "modes_that_carry_the_most_heat": [{"branch": 2, "at": "q = (1/5, 0, 0)", "equivalent_wavevectors": 2, "frequency_cm-1": 25, "speed_km_per_s": 2.7, "lifetime_ps": 27, "percent_of_heat": 5.6}, {"branch": 2, "at": "q = (0, 0, 1/5)", "equivalent_wavevectors": 2, "frequency_cm-1": 18, "speed_km_per_s": 2.7, "lifetime_ps": 41, "percent_of_heat": 5.5}, {"branch": 3, "at": "q = (0, 0, 1/5)", "equivalent_wavevectors": 2, "frequency_cm-1": 30, "speed_km_per_s": 4.3, "lifetime_ps": 15, "percent_of_heat": 4.9}, {"branch": 2, "at": "q = (0, 1/7, 1/5)", "equivalent_wavevectors": 4, "frequency_cm-1": 29, "speed_km_per_s": 2.6, "lifetime_ps": 14, "percent_of_heat": 4.0}, {"branch": 2, "at": "q = (0, 1/7, 0)", "equivalent_wavevectors": 2, "frequency_cm-1": 23, "speed_km_per_s": 2.7, "lifetime_ps": 20, "percent_of_heat": 3.9}, {"branch": 2, "at": "q = (1/5, 0, 1/5)", "equivalent_wavevectors": 4, "frequency_cm-1": 29, "speed_km_per_s": 2.5, "lifetime_ps": 12, "percent_of_heat": 3.3}, {"branch": 3, "at": "q = (1/5, 0, 0)", "equivalent_wavevectors": 2, "frequency_cm-1": 47, "speed_km_per_s": 5.0, "lifetime_ps": 4.0, "percent_of_heat": 2.8}, {"branch": 4, "at": "q = (1/5, 0, 1/5)", "equivalent_wavevectors": 4, "frequency_cm-1": 55, "speed_km_per_s": 3.5, "lifetime_ps": 4.3, "percent_of_heat": 2.2}], "heat_capacity_weighted_anharmonic_linewidth_percent_of_frequency": 5.0, "cubic_forces_at_classical_thermal_displacements_percent_of_harmonic": 15, "four_phonon_percent_of_heat_carrying_phonons_scattering": 20, "tunnelling_percent_of_conductivity": 29}, "ground_state": {"method": "r²SCAN", "program": "dft", "energy_above_hull_meV_per_atom": 0, "magnetic_order": "none"}, "notes_on_the_results": {"notes": ["The conductivity would be 21% higher without four-phonon scattering, and unchanged in the relaxation-time approximation.", "Our own correction for the longest sound waves, which phono3py's mesh samples poorly, gives 13% of the conductivity.", "Tunnelling isn't calculated again for the mean values without four-phonon scattering, with one isotope of each element and in grains, but is held at 0.33 W/(m K).", "By the fitted force constants, the lowest optical mode at Γ is 49 cm⁻¹, moving the atoms mostly along b, with 67% of its kinetic energy on Ba (44% on Ba2 and 23% on Ba1) and 29% on O (20% on O2); and the lowest mode of the waves that double the cell, at q = (0, 0, 1/2), is 31 cm⁻¹, moving the atoms mostly along b, with 72% of its kinetic energy on Ba (40% on Ba2 and 32% on Ba1) and 21% on O. Under 40 cm⁻¹ the fit can be off by tens of cm⁻¹, and can hide a weak instability.", "At 300 K its phonons are strongly damped. Heat then also shifts their frequencies, which is left out, and can change the value by a third or more.", "A separate calculation of its harmonic spectrum, by frozen waves, found no imaginary mode at its own wavevectors.", "The remaining notes are on the crystal's structure and ground state.", "The crystal's relaxation began in space group P2_1/c with 28 atoms in the primitive cell, and ended within 0.03 Å of the higher symmetry of space group Pnma."]}, "run_times": {"this_property": ["Drawing of randomly displaced supercells: 2 s on 4 vCPUs (AMD EPYC).", "r²SCAN single point, 50 runs: from 9 s (84 atoms, 3 k-points) to 49 s (140 atoms, 6 k-points) on 16 vCPUs, summing to 17 min.", "r²SCAN single point, 4 runs (84 atoms, 2 k-points): 30 to 33 s each on 4 vCPUs (AMD EPYC), summing to 2.1 min.", "r²SCAN DFPT permittivity and Born charges with their ground state (28 atoms, 24 k-points, further k-points of its own for the field's response): 31 s on 16 vCPUs (AMD EPYC).", "phono3py and FourPhonon, phonon Boltzmann transport with three-phonon scattering and randomly sampled four-phonon processes, after a fit of force constants to given forces (28 atoms, 175 three-phonon q-points): 4.4 min on 16 vCPUs (AMD EPYC).", "Together these used 6.0 vCPU-hours."]}}